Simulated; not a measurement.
{"formula": "LaMgNi4", "space_group": "F-43m", "property": "surface energy and work function", "of": {"face": "(1 1 0)", "termination": "half a plane of Ni, with LaMgNi2 at 1.23 Å beneath it as cut"}, "method": {"name": "r²SCAN on a slab", "program": "dft", "known_error": "In our r²SCAN tests on four faces of Fe and Ni, work functions were 0.25 to 1.0 eV too low, and Fe's mean surface energy matched measurement; other magnets' are untested."}, "notes": ["The slab was started in the crystal's magnetic order, and no other was tried at the face.", "The surface stress is rough: in our test on one face of a metal, it went from 0.8 to 1.9 N/m with the mesh and the thickness.", "The cut leaves half of one plane on each side, and a face that ends in a whole plane can have very different values.", "The cut breaks 22.6 La–Ni (2.94 Å), 16.9 Mg–Ni (2.93 Å), 16.9 Ni–Ni (2.54 Å) and 5.6 La–Mg (3.07 Å) bonds per nm², for the two new faces together.", "The slab is bare and stoichiometric. A learned potential (PET-OMat) chose its cut and starting positions, from which r²SCAN relaxed it. A reconstruction may have been missed, and no other thickness was tried."], "caution": "Some of these results are doubtful; see the notes after them.", "values": {"surface_energy_J_per_m2": 1.45, "work_function_eV": 3.6, "tensile_surface_stress_averaged_over_directions_N_per_m": 1.9, "outer_atoms_move_out_from_slab_middle_A": {"Ni": -0.34}}, "structure": {"cell": {"a": 7.08}, "sites": [["La", "4a", 0, 0, 0], ["Mg", "4c", 0.25, 0.25, 0.25], ["Ni", "16e", 0.6231, 0.6231, 0.6231]], "relaxed_in": "r²SCAN", "starting_structure": "a calculated one from the Materials Project", "slab": {"atoms": 30, "thickness_A": 12.5, "surface_cell": {"a": 5.01, "b": 7.08, "gamma": 90.0}}}, "ground_state": {"method": "r²SCAN", "program": "dft", "energy_above_hull_meV_per_atom": 0, "magnetic_order": "ferromagnetic", "kind_of_order_is_decided_in_this_method": false}, "notes_on_the_results": {"notes": ["Relaxing moves Mg atoms by up to 1.6 Å, so the values are of a face that has rearranged, and may no longer end as it was cut.", "Another cut of this face gives 1.56 J/m², as the mean of its two sides.", "The remaining notes are on the crystal's structure and ground state.", "The magnetic order is undecided, since the lowest states are too close to rank with confidence. DFT often gives a metal weak moments that the real one lacks, so this one's may not be real."]}, "run_times": {"this_property": ["The learned potential PET-OMat, first guess at the structure, which DFT may not use (6 atoms): 12 s on 4 vCPUs (AMD EPYC).", "The learned potential PET-OMat, screening and relaxations of candidate slabs, 3 runs (at most 96 atoms): from 58 s (1 face) to 3.4 min (7 faces) on 16 vCPUs, summing to 5.7 min.", "r²SCAN relaxation in a fixed cell, 8 runs (spin-polarised, cell with vacuum): from 71 s (18 atoms, 64 k-points, 4 steps) to 6.2 min (30 atoms, 48 k-points, 8 steps) on 16 vCPUs (AMD EPYC), summing to 28 min.", "r²SCAN single point, 11 runs (spin-polarised): from 46 s (18 atoms, 121 k-points, cell with vacuum) to 8.5 min (36 atoms, 77 k-points, cell with vacuum) on 16 vCPUs (AMD EPYC), summing to 36 min.", "r²SCAN single point (6 atoms, 1,936 k-points, spin-polarised): 3.5 min on 4 vCPUs (AMD EPYC).", "Together these used 19 vCPU-hours.", "These runs were for 8 cuts of its faces together."]}}